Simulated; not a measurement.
{"formula": "Ba6GeO2", "space_group": "C2/m", "property": "relaxed structure and formation energy", "method": {"name": "r²SCAN+rVV10", "program": "dft", "known_error": "On layered crystals in our tests, it missed measured formation enthalpies by 0.08 eV per atom and volumes by 1.9% on average. Its competing phases and elements may have used any of our builds. Put on one zero, their energies agreed within 0.13 meV per atom in nine of ten, but about one magnetic run in fifty ended in another state."}, "notes": ["A learned potential took the relaxation's first steps, and DFT finished it. No distortion of lower symmetry was looked for, except any that an order of spins or orbitals brings, so the crystal may be unstable against one.", "The hull is built from a list of measured and predicted phases of these elements, in the same method. Most of those were relaxed by a learned potential and then loosely by DFT, which in a few left the potential's cell as it was.", "The states at the Fermi level are averaged over about 0.1 eV.", "A label such as Ba1 counts that element's sites, in the structure's order.", "The formation energy is relative to bcc Ba, diamond Ge and O₂ molecules.", "Our list of phases has no other structure of this formula, so none was compared.", "r²SCAN+rVV10 can give a metal moments that are too large, or that the real one lacks, and can choose the wrong order."], "caution": "Some of these results are doubtful; see the notes after them.", "values": {"formation_energy_eV_per_atom": -1.424, "energy_above_hull_meV_per_atom": 73, "cohesive_energy_eV_per_atom": 3.99, "band_gap_eV": 0.0, "states_at_fermi_level_per_eV_per_atom": 0.23, "unenhanced_sommerfeld_coefficient_mJ_per_K2_per_mol_of_atoms": 0.54, "density_g_per_cm3": 4.52, "volume_Å3_per_atom": 37.86, "magnetic_order": "ferromagnetic", "kind_of_order_is_decided_in_this_method": false, "net_moment_μB_per_formula_unit": 0.03, "dimensions_of_bonding": 2, "is_polar": false, "nearest_neighbours_Å": {"Ba–O": 2.5, "Ba–Ge": 3.28}, "neighbours": {"Ba1": "1 O at 2.50 Å and 1 Ge at 3.28 Å (O–Ba–Ge 93°)", "Ba2": "3 O (1 at 2.61 and 2 at 2.79 Å) and 1 Ge at 3.52 Å [BaO₃Ge, with angles of 86, 92, 94 and 171°]", "Ba3": "1 O at 2.59 Å and 2 Ge at 3.41 Å", "Ge": "8 Ba (2 at 3.28, 4 at 3.41 and 2 at 3.52 Å) [cube]", "O": "5 Ba at 2.50 to 2.79 Å [distorted OBa₅ trigonal bipyramid]"}, "shortest_distances_of_other_pairs_Å": {"Ba–Ba": 3.71}, "lowest_mixture_of_other_formulas": [{"formula": "Ba3GeO", "space_group": "Pnma", "share_of_atoms": 0.556, "formation_energy_eV_per_atom": -1.563, "structure_is_from": "the Materials Project"}, {"formula": "BaO", "space_group": "Fm-3m", "share_of_atoms": 0.222, "formation_energy_eV_per_atom": -2.831, "structure_is_from": "the Materials Project"}, {"formula": "Ba", "share_of_atoms": 0.222}], "energy_above_that_mixture_meV_per_atom": 73}, "structure": {"cell": {"a": 15.011, "b": 5.561, "c": 10.527, "beta": 129.14}, "sites": [["Ba", "4i", 0.0174, 0, 0.3265], ["Ba", "4i", 0.2848, 0, 0.1442], ["Ba", "4i", 0.3438, 0, 0.7871], ["Ge", "2a", 0, 0, 0], ["O", "4i", 0.1955, 0, 0.8365]], "relaxed_in": "r²SCAN+rVV10", "before_relaxation": {"source": "a calculated one from the Alexandria database", "space_group": "C2/m", "cell": {"a": 15.168, "b": 5.695, "c": 10.87, "beta": 128.94}, "sites": [["Ba", "4i", 0.0161, 0, 0.3199], ["Ba", "4i", 0.2858, 0, 0.1426], ["Ba", "4i", 0.3446, 0, 0.7921], ["Ge", "2a", 0, 0, 0], ["O", "4i", 0.1986, 0, 0.8442]]}}, "notes_on_the_results": {"notes": ["In a separate calculation of its elastic constants at 0 K, a strain lowered the structure's energy, so it came out mechanically unstable. These values are for it undistorted.", "Through their 1 O, Ba1 and Ba3 each share corners with 4 Ba (Ba–O–Ba 87 to 139°). Through its 3 O, Ba2 shares edges with 2 Ba, and corners with 8 Ba (Ba–O–Ba 87 to 171°). That count leaves out Ge.", "The strongest bonds, judged by their lengths, form layers, and the shortest contact between those is Ba–Ba at 4.00 Å.", "The magnetic order is undecided, since no order with opposed spins was tried.", "It has no gap, as the valence and conduction bands overlap, by at least 0.36 eV.", "The Ba–Ba contact of 4.00 Å isn't counted as a bond, but is at most 5% longer than the bonds in Ba metal, so the crystal's bonding may well be three-dimensional after all."]}, "run_times": {"relaxation_and_ground_state": ["The learned potential PET-MAD, first guess at the structure, which DFT may not use (9 atoms): 13 s on 4 vCPUs (AMD EPYC).", "r²SCAN+rVV10 single point, 3 runs (9 atoms): from 8 s (108 k-points, light settings) to 44 s (108 k-points, spin-polarised, light settings) on 4 vCPUs, summing to 82 s.", "r²SCAN+rVV10 single point (9 atoms, 108 k-points, spin-polarised, light settings): 14 s on 16 vCPUs (Intel Xeon).", "r²SCAN+rVV10 relaxation, 4 runs (9 atoms): from 13 s (144 k-points, 7 steps) to 63 s (135 k-points, spin-polarised, 8 steps) on 16 vCPUs, summing to 2.5 min.", "r²SCAN+rVV10 relaxation (9 atoms, 144 k-points, spin-polarised, 4 steps): 2.5 min on 4 vCPUs (Intel Xeon 6975P-C).", "r²SCAN+rVV10 single point with band energies, 2 runs (9 atoms, 288 k-points, spin-polarised): 4 s (bands at 54 k-points) and 5 s (bands at 180 k-points) on one H100 GPU.", "r²SCAN+rVV10 single point with band energies, 2 runs (9 atoms, 288 k-points, spin-polarised): 90 s (bands at 20 k-points) and 2.6 min (bands at 44 k-points) on 4 vCPUs.", "Together these used 77 vCPU-minutes and 9 s of an H100."]}}